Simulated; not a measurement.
{"molecule": "WCl", "what": "How tungsten monochloride ionises, takes up an electron and breaks into ions, in the gas", "formula": "ClW", "about": "Each species is calculated as one molecule in vacuum, in its lowest form found. Molecules are chosen to fill series, and some have never been made.", "series": ["The ions of MCl, in the gas", "The ions of WX, in the gas", "The ions of WOₙCl, in the gas", "The ions of WHₙCl, in the gas", "The ions of WFₙCl, in the gas", "The ions of WClₙ, in the gas", "The ions of WClBrₙ, in the gas", "Ions by the loss of Cl from MCl, in the gas", "Ions by the loss of X from WX, in the gas", "Ions by the loss of Cl from WOₙCl, in the gas", "Ions by the loss of Cl from WHₙCl, in the gas", "Ions by the loss of Cl from WFₙCl, in the gas", "Ions by the loss of Cl from WClₙ, in the gas", "Ions by the loss of Cl from WClBrₙ, in the gas"], "method": {"program": "PySCF 2.15.1, with density fitting. Our own code converges most of its orbitals, by direct minimisation, moves the atoms, and does some of its sums in a faster order.", "structures": "Relaxed in ωB97X-D3(BJ) and def2-TZVP (def2-SVP on C and H past 12 atoms), with core potentials beyond Kr, and with diffuse s and p functions for an anion. Differences of its forces gave the harmonic vibrations. Hirshfeld's charges and spins rest on spherical, spin-restricted Hartree–Fock atoms in their ground configurations, with fractional fillings.", "search": "A neutral's shapes, conformers and spins were searched with the learned potential OrbMol-v2, and then with DFT. Each ion was relaxed in its likely spins, first in def2-SVP, from the neutral's structure, from forms that the potential proposed and, with up to 8 atoms, from stretched and bent ones. It's the lowest form that any start reached, even if its bonds changed. Other isomers weren't searched for, and may lie lower.", "energies": "Differences of single points on those structures, with all electrons and scalar relativity (X2C), in x2c-TZVPPall with diffuse s, p and d functions (on H, x2c-TZVPall with a diffuse s). Each electronic state is the lowest found in ωB97X-D3(BJ), and the other methods start from it. Open shells are unrestricted, and so is a singlet where that was found to lower it. The main method is ωB97M-V, whose VV10 term is added after convergence, and B2GP-PLYP is a double hybrid. Each species has the spin that is lowest in ωB97M-V, unless all three other functionals put another lower. PBE0, and r²SCAN more so, tend to spread a hole or an extra electron too widely, which makes such ions too stable. An anion counts only if it holds its electron, in ωB97M-V and at its own structure, since the energy of one that doesn't depends on the basis.", "CCSD(T)": "On BHandHLYP's determinant of the same state, in x2c-QZVPPall with diffuse s to f functions (on H, x2c-TZVPPall with diffuse s and p). The empty orbitals are cut to the natural ones with fillings over about 10⁻⁴, and MP2 adds the rest. The valence is correlated, with the outer core of groups 1 to 12 and the filled d shell of groups 13 and 14. It isn't extrapolated to a complete basis.", "shared_terms": "Every method's value includes the same spin–orbit shift, from two-component X2C with Boettger's screening, in a split-valence basis, with 30% exact and 70% non-collinear Slater exchange, whose spin part is scaled where a transition metal's spin would otherwise change. In tests that scaling itself lowered a state by up to 0.14 eV (2% of an ionisation energy), and which states had it isn't recorded. The shift can also miss much of a degenerate level's lowering, which matters most in small radicals of heavy metals. Adiabatic values and thresholds are for 0 K, with the same unscaled zero-point energies. Vertical ones have none. An affinity is positive where the anion lies below the neutral.", "neutrals_whose_search_was_refined_in_PBE0-D3(BJ)_in_dft": ["WCl"]}, "checks_against_measurements": ["On 24 measured vertical ionisation energies of transition metals' compounds (d⁰ and d¹⁰ halides and oxides, metallocenes and two carbonyls), ωB97M-V is off by a mean of 0.22 eV (2.3%), which passes the limit of 5% that was set beforehand, as do its trends. It had no case like this one, so this counts as unchecked.", "On 23 measured adiabatic ionisation energies of transition metals' compounds (small oxides, carbonyls, Cp compounds and three monofluorides), ωB97M-V is off by a mean of 0.22 eV (2.9%), which passes the limit of 5% that was set beforehand, as do its trends. It had no case like this one, so this counts as unchecked.", "On 36 measured adiabatic electron affinities of transition metals' compounds (mostly oxides and carbonyls, with only two halides), ωB97M-V is off by a mean of 0.20 eV (9.8%), which passes the limit of 12% that was set beforehand, as do its trends. It had no case like this one, so this counts as unchecked.", "On 14 measured vertical detachment energies (two thirds of them of metal halides' closed-shell anions), ωB97M-V is off by a mean of 0.13 eV (2.7%), but that is too few to judge. It gave no value for 1 more. Its mean signed error is -2.0%, and its largest is 0.22 eV. Its differences between related molecules are 17% off, and 5 of the 5 that are clearly not zero have the right sign. The other methods' mean errors are PBE0-D3(BJ) 11.1% on 14, r²SCAN-D4 15.0% on 14, B2GP-PLYP-D3(BJ) 5.4% on 14, CCSD(T) 1.2% on 14.", "On 16 measured thresholds of dissociative ionisation (of halomethanes, three hydrides and three carbonyls), ωB97M-V is off by a mean of 0.25 eV (2.1%), which passes the limit of 3% that was set beforehand, as do its trends. It had no case like this one, so this counts as unchecked.", "Vertical affinities and the other thresholds have no check of their own."], "check_of_the_search": "120 of these molecules, of up to 25 atoms, were drawn at random and calculated again from other starts, with twice the search. Of 63 main-group ones, 59 kept their ionisation energies and adiabatic affinity within 0.05 eV (about 0.5% of an ionisation energy), and in 1 a value changed by over 0.2 eV or only one search found the ion. Of 57 with a transition metal, 54 kept their ionisation energies and adiabatic affinity within 0.05 eV (about 0.5% of an ionisation energy), and in none a value changed by over 0.2 eV or only one search found the ion.", "check_in_a_second_code": "Psi4 1.11 repeated ωB97M-V's single points for 56 small molecules drawn at random, from its own first guess and with no search for the electronic state. Of 99 adiabatic ionisation energies and affinities, 88 agree within 0.02 eV (about 0.2% of an ionisation energy, or 1% of an affinity), and 9 differ by over 0.1 eV. In 8 of those Psi4's total energies are the higher, as they would be if it stopped in a higher state. The median difference is 0.3 meV. ", "doubts": ["Some of these results are doubtful; see the notes after them."], "ionisation": {"vertical_ionisation_energy": {"eV": {"ωB97M-V": 8.08, "PBE0-D3(BJ)": 8.16, "r²SCAN-D4": 8.16, "B2GP-PLYP-D3(BJ)": 8.02, "CCSD(T)": 8.07}, "agreement": "They agree on its sign, and span 0.14 eV (2% of ωB97M-V's).", "of_which_eV": {"spin–orbit": -0.1}}, "adiabatic_ionisation_energy": {"eV": {"ωB97M-V": 7.91, "PBE0-D3(BJ)": 7.97, "r²SCAN-D4": 7.98, "B2GP-PLYP-D3(BJ)": 7.84, "CCSD(T)": 7.91}, "agreement": "They agree on its sign, and span 0.14 eV (2% of ωB97M-V's).", "of_which_eV": {"zero-point": 0.01, "spin–orbit": -0.11}}, "the_ion's_relaxation_from_the_neutral's_structure_in_ωB97M-V_eV": -0.17, "the_orbital_that_is_emptied_in_ωB97M-V": {"percent_on": {"W 5d": 79, "Cl 3p": 17, "beyond the free atoms' filled and partly filled shells": 4}, "rms_radius_Å": 1.5, "without_that_electron_it_is_a": "quintet"}}, "attachment": {"vertical_electron_affinity": {"eV": {"ωB97M-V": 1.63, "PBE0-D3(BJ)": 1.32, "r²SCAN-D4": 1.26, "B2GP-PLYP-D3(BJ)": 1.5, "CCSD(T)": 1.62}, "agreement": "They agree on its sign, and span 0.37 eV (23% of ωB97M-V's).", "of_which_eV": {"spin–orbit": 0.24}}, "adiabatic_electron_affinity": {"eV": {"ωB97M-V": 1.68, "PBE0-D3(BJ)": 1.35, "r²SCAN-D4": 1.28, "B2GP-PLYP-D3(BJ)": 1.55, "CCSD(T)": 1.67}, "agreement": "They agree on its sign, and span 0.40 eV (24% of ωB97M-V's).", "of_which_eV": {"zero-point": 0.01, "spin–orbit": 0.25}}, "anion's_vertical_detachment_energy": {"eV": {"ωB97M-V": 1.74, "PBE0-D3(BJ)": 1.42, "r²SCAN-D4": 1.36, "B2GP-PLYP-D3(BJ)": 1.61, "CCSD(T)": 1.73}, "agreement": "They agree on its sign, and span 0.38 eV (22% of ωB97M-V's).", "of_which_eV": {"spin–orbit": 0.25}}, "the_ion's_relaxation_from_the_neutral's_structure_in_ωB97M-V_eV": -0.04, "the_extra_electron's_orbital_in_the_relaxed_anion_in_ωB97M-V": {"percent_on": {"W 6s": 81, "W 5d": 4, "beyond the free atoms' filled and partly filled shells": 12}, "rms_radius_Å": 2.3, "without_that_electron_it_is_a": "sextet"}}, "breaking": {"a_threshold_is": "The least energy that an electron has to bring, for two parts at rest in their lowest forms. An ion can appear later than that, since no barrier or rate of breaking is calculated, and attachment happens only at the molecule's resonances, which aren't calculated either. A negative threshold means that the step gives out energy. To break a bond into neutrals or an ion pair, an electron usually has to excite the molecule first, which can take several eV more than the energy given. Only the breaks that are listed were calculated, and another, such as one within a ligand or the loss of H2 or HX, may need less.", "breaks": [{"parts": [{"species": "W", "name": "tungsten atom", "spins": {"W": "septet", "W⁺": "sextet", "W⁻": "sextet"}, "in_ωB97M-V_eV": {"adiabatic ionisation energy": 7.57, "adiabatic electron affinity": 1.06}}, {"species": "Cl", "name": "chlorine atom", "spins": {"Cl": "doublet", "Cl⁺": "triplet", "Cl⁻": "singlet"}, "in_ωB97M-V_eV": {"adiabatic ionisation energy": 12.99, "adiabatic electron affinity": 3.59}}], "thresholds": [{"bond dissociation energy at 0 K": "WCl → W + Cl", "eV": {"ωB97M-V": 4.28, "PBE0-D3(BJ)": 4.18, "r²SCAN-D4": 4.24, "B2GP-PLYP-D3(BJ)": 4.32, "CCSD(T)": 4.14}, "agreement": "They agree on its sign, and span 0.18 eV (4% of ωB97M-V's).", "of_which_eV": {"zero-point": -0.02, "spin–orbit": 0.04}}, {"dissociative ionisation": "e⁻ + WCl → W⁺ + Cl + 2 e⁻", "eV": {"ωB97M-V": 11.86, "PBE0-D3(BJ)": 12.0, "r²SCAN-D4": 12.16, "B2GP-PLYP-D3(BJ)": 11.85, "CCSD(T)": 11.78}, "agreement": "They agree on its sign, and span 0.38 eV (3% of ωB97M-V's).", "of_which_eV": {"zero-point": -0.02, "spin–orbit": -0.26}, "dissociation_energy_of_WCl⁺_into_these_in_ωB97M-V_eV": 3.95}, {"dissociative ionisation": "e⁻ + WCl → W + Cl⁺ + 2 e⁻", "eV": {"ωB97M-V": 17.27, "PBE0-D3(BJ)": 17.16, "r²SCAN-D4": 17.27, "B2GP-PLYP-D3(BJ)": 17.21, "CCSD(T)": 17.04}, "agreement": "They agree on its sign, and span 0.23 eV (1% of ωB97M-V's).", "of_which_eV": {"zero-point": -0.02, "spin–orbit": 0.06}, "dissociation_energy_of_WCl⁺_into_these_in_ωB97M-V_eV": 9.36}, {"dissociative attachment": "e⁻ + WCl → W⁻ + Cl", "eV": {"ωB97M-V": 3.22, "PBE0-D3(BJ)": 3.42, "r²SCAN-D4": 3.55, "B2GP-PLYP-D3(BJ)": 3.31, "CCSD(T)": 3.04}, "agreement": "They agree on its sign, and span 0.51 eV (16% of ωB97M-V's).", "of_which_eV": {"zero-point": -0.02, "spin–orbit": 0.02}, "dissociation_energy_of_WCl⁻_into_these_in_ωB97M-V_eV": 4.91}, {"dissociative attachment": "e⁻ + WCl → W + Cl⁻", "eV": {"ωB97M-V": 0.7, "PBE0-D3(BJ)": 0.66, "r²SCAN-D4": 0.67, "B2GP-PLYP-D3(BJ)": 0.82, "CCSD(T)": 0.62}, "agreement": "They agree on its sign, and span 0.20 eV (29% of ωB97M-V's).", "of_which_eV": {"zero-point": -0.02, "spin–orbit": 0.08}, "dissociation_energy_of_WCl⁻_into_these_in_ωB97M-V_eV": 2.38}, {"ion pair": "e⁻ + WCl → W⁺ + Cl⁻ + e⁻", "eV": {"ωB97M-V": 8.27, "PBE0-D3(BJ)": 8.48, "r²SCAN-D4": 8.59, "B2GP-PLYP-D3(BJ)": 8.34, "CCSD(T)": 8.26}, "agreement": "They agree on its sign, and span 0.33 eV (4% of ωB97M-V's).", "of_which_eV": {"zero-point": -0.02, "spin–orbit": -0.22}}]}], "notes": ["In ωB97M-V the lowest dissociative ionisation here is e⁻ + WCl → W⁺ + Cl + 2 e⁻, at 11.86 eV. It's the lowest in the other methods too.", "In ωB97M-V the lowest dissociative attachment here is e⁻ + WCl → W + Cl⁻, at 0.70 eV. It's the lowest in the other methods too."]}, "structures": [{"species": "WCl", "spin": "sextet", "⟨S²⟩_in_ωB97M-V": 8.76, "spins_relaxed": ["quartet", "sextet"], "in_ωB97X-D3(BJ)": {"parts": [{"part": "W", "count": 1, "Hirshfeld_charge_e": 0.23, "Hirshfeld_spin": 4.83}, {"part": "Cl", "count": 1, "distances_Å": {"W–Cl": 2.28}, "Hirshfeld_charge_e": -0.23, "Hirshfeld_spin": 0.17}], "zero_point_energy_eV": 0.024, "harmonic_wavenumbers_cm⁻¹": "387", "atoms_Å": "W 0.000 0.000 0.000; Cl -1.442 -1.721 -0.397"}}, {"species": "WCl⁺", "spin": "quintet", "⟨S²⟩_in_ωB97M-V": 6.02, "spins_relaxed": ["singlet", "triplet", "quintet", "septet"], "starts_relaxed": {"by DFT": 10}, "in_ωB97X-D3(BJ)": {"parts": [{"part": "W", "count": 1, "Hirshfeld_charge_e": 0.92, "Hirshfeld_spin": 3.91}, {"part": "Cl", "count": 1, "distances_Å": {"W–Cl": 2.157}, "Hirshfeld_charge_e": 0.08, "Hirshfeld_spin": 0.09}], "zero_point_energy_eV": 0.03, "harmonic_wavenumbers_cm⁻¹": "483", "atoms_Å": "W 0.000 0.000 0.000; Cl -1.346 -1.643 -0.377"}}, {"species": "WCl⁻", "spin": "quintet", "⟨S²⟩_in_ωB97M-V": 6.11, "spins_relaxed": ["singlet", "triplet", "quintet", "septet"], "starts_relaxed": {"by DFT": 10}, "in_ωB97X-D3(BJ)": {"parts": [{"part": "W", "count": 1, "Hirshfeld_charge_e": -0.6, "Hirshfeld_spin": 3.88}, {"part": "Cl", "count": 1, "distances_Å": {"W–Cl": 2.369}, "Hirshfeld_charge_e": -0.4, "Hirshfeld_spin": 0.12}], "zero_point_energy_eV": 0.019, "harmonic_wavenumbers_cm⁻¹": "300", "atoms_Å": "W 0.000 0.000 0.000; Cl -1.479 -1.809 -0.389"}}], "notes_on_the_results": {"doubts": ["The spin–orbit shift, which is only rough for a transition metal's ions, is 0.26 eV for e⁻ + WCl → W⁺ + Cl + 2 e⁻ (and over 0.1 eV for the vertical ionisation energy, the adiabatic ionisation energy, the vertical electron affinity, the adiabatic electron affinity, the anion's vertical detachment energy and 1 more threshold).", "The quintet of W lies too close to its septet to be sure of its spin."]}, "run_times": ["ωB97X-D3(BJ) relaxations of a neutral species, with its vibrations, and its single points in four functionals and with spin–orbit coupling, and its ions at that structure, its Hartree–Fock orbitals and its dipole in small fields, in PySCF, 3 runs (1 to 2 atoms): 20 to 240 s each on 4 vCPUs (AMD EPYC).", "CCSD(T) in a quadruple-zeta basis, in PySCF, 3 runs (2 atoms): 101 to 278 s each on 8 vCPUs (AMD EPYC).", "ωB97X-D3(BJ) relaxations of a cation, with its vibrations, and its single points in four functionals and with spin–orbit coupling, in PySCF, 3 runs (1 to 2 atoms): 14 to 172 s each on 4 vCPUs (AMD EPYC, Intel Xeon).", "ωB97X-D3(BJ) relaxations of an anion, with its vibrations, and its single points in four functionals and with spin–orbit coupling, in PySCF, 3 runs (1 to 2 atoms): 13 to 276 s each on 4 vCPUs (AMD EPYC).", "CCSD(T) in a quadruple-zeta basis, in PySCF, 6 runs (1 atoms): 6 to 64 s each on 4 vCPUs (AMD EPYC)."]}